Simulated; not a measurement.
{"material": "amorphous Nb₂O₅", "defect": "W in place of Nb", "method": "These results are calculated by density functional theory, in the hybrid HSE06 unless a key names another functional. The film is modelled by 6 periodic cells, with no surface, which were chosen from 8 for a low energy and a wide gap. First the learned potential PET-MAD-S 1.6 quenched them from the melt at about 60 K/ps, with springs to keep hot anions from pairing. r²SCAN then aged each by keeping whichever of over 100 local disturbances lowered it, and r²SCAN+rVV10 relaxed it to zero stress. Plain r²SCAN then relaxed its atoms once more. Each site is a random Nb atom of a cell. The film only relaxes about the defect, and isn't melted or annealed with it, so an impurity that was there during growth may be bonded otherwise. Our plane-wave PAW DFT code relaxed each charge at fixed volume and spin, first in r²SCAN (500 eV) from distorted starts and from the neighbouring charges' structures, and then in HSE06 (450 eV) from the best of those, at Γ. Spin–orbit coupling and zero-point motion are left out. Charged cells have Kumagai and Oba's correction, and vertical levels that of Gake et al., both in our own code, with the film's dielectric constants from perturbation theory in r²SCAN, at Γ in one to three of its cells.", "known_error": "In our tests, mostly on vacancies, H and main-group guests in oxides and nitrides, a site's thermodynamic level in HSE06 moved by 0.05 eV in VASP at the same structures (root mean square), by 0.2 in a cell four times as large, and by 0.2 with 60% more starts, which moved a mean of six sites by 0.1. Most hardly moved, and a few by 1 eV or more. Those starts moved HSE06's vertical levels by 0.4 eV, and formation energies in both HSE06 and r²SCAN by 0.2, apart from two sites in Si₃N₄. Where we compared them, HSE06's gaps of such cells lay from about 1.5 eV under measured ones (SiO₂ and AlN) to about 1 over (Nb₂O₅), so whether a level near an edge is in a real film's gap isn't settled.", "check_against_measurements": "In HSE06, eleven vertical levels in amorphous oxides were 0.9 eV from measured absorption, photoemission and detrapping energies (root mean square), which misses our bar of 0.6, though an absorption also has the attraction that these leave out. The error in a change was 1.2 eV, against 2.1 for predicting none. HSE06's thermodynamic levels in two silicate glasses failed against redox potentials in melts: under 80% of pairs were in order, and changes were worse than predicting none. A melt compensates each charge and these cells don't, and the errors follow the defect's charge, by about 1 eV for each unit.", "warnings": ["Some of these results are doubtful; see the notes after them."], "definitions": "A level is the Fermi level at which two relaxed charges are equal in energy, whatever barrier lies between them. A vertical level keeps the atoms of its first charge, and has no attraction between electron and hole. Each method's edges are its own highest filled and lowest empty levels of the same cell with nothing added. They can be tail states, and they and the film's own traps can lie on the miscoordinated atoms that a fast quench leaves. U is the level at which a charge gains an electron less that at which it loses one. It is given only at sites where every carrier is on or beside the defect, and the spin on the W changes in both steps with no bond between anions made or broken, so its mean needn't be the difference of the mean levels. A carrier counts as spread if under about half of it lies in a sphere of 15 atoms' volume. So small a cell can't hold a shallow, hydrogen-like state. A state with no unpaired electron is spin-restricted. Each method has its own state of each charge, which is the lowest that it found, except that one with a spread carrier has to be 0.7 eV lower to count, and one with a carrier trapped elsewhere 0.5 eV. Charges that weren't tried can be lower, as the film itself can trap further carriers. A bond is any contact within 0.45 Å of the covalent radii's sum that no third atom bridges at over 80°. Formation energies have the Fermi level at the method's own valence edge, and exchange atoms with bcc W and bcc Nb. They leave out what the glass itself gained, where undoing the defect shows a gain. If the W held all the change, its formal valence would be the charge plus 5. An atom's spin or share is that in its Voronoi cell.", "charges_tried": ["+1", "0", "−1", "−2"], "site": "5 of 6", "place_angstrom": [7.99, 2.19, 8.16], "bonds_of_the_Nb_that_was_there_in_r2scan": "O at 1.84, O at 1.89, O at 1.92, O at 2.06, O at 2.11, O at 2.23 Å", "the_host_cells_atoms_by_number_of_bonds_in_r2scan": {"Nb": {"4": 1, "5": 11, "6": 17, "7": 1}, "O": {"1": 2, "2": 53, "3": 20}}, "structure_before_relaxing_made_from_the_r2scan_host": {"lattice_angstrom": [[11.765, 0.346, 0.463], [0.338, 11.772, 0.193], [0.458, 0.195, 11.737]], "positions_angstrom": {"Nb1": [0.79, 10.2, 6.24], "Nb2": [12.47, 1.19, 11.89], "Nb3": [1.49, 6.69, 4.78], "Nb4": [5.29, 5.58, -1.07], "Nb5": [4.36, 4.09, 1.73], "Nb6": [7.55, 4.98, 6.65], "Nb7": [2.2, 2.2, 2.09], "Nb8": [11.24, 4.15, 4.34], "Nb9": [8.35, 6.76, 0.3], "Nb10": [4.8, 3.25, 8.21], "Nb11": [9.08, 1.04, 11.5], "Nb12": [4.01, 11.77, 6.88], "Nb13": [5.08, 6.5, 4.51], "Nb14": [8.34, 4.84, 3.07], "Nb15": [8.82, 11.55, 6.56], "Nb16": [6.08, 11.18, 3.95], "Nb17": [5.52, 1.91, 11.16], "Nb18": [8.27, 1.8, 3.25], "Nb19": [3.33, 7.57, 1.54], "Nb20": [2.2, 5.88, 8.24], "Nb21": [0.61, 7.03, 11.44], "Nb22": [2.38, 4.13, 10.76], "Nb23": [0.87, 10.51, 2.73], "Nb24": [4.65, 8.54, 8.69], "Nb25": [7.08, 8.17, 2.81], "Nb26": [10.36, 7.91, 3.52], "Nb27": [7.58, 8.54, 6.24], "Nb28": [1.49, 10.06, 9.87], "Nb29": [3.66, 10.77, 0.98], "O30": [5.0, 7.68, 2.79], "O31": [10.03, 5.67, 3.71], "O32": [2.4, 11.08, 11.59], "O33": [6.15, 8.44, 7.46], "O34": [8.79, 1.87, 9.79], "O35": [7.27, 10.56, 5.39], "O36": [6.18, 8.22, 4.78], "O37": [1.01, 4.97, 4.19], "O38": [5.41, 7.64, 10.11], "O39": [1.24, 6.86, 9.46], "O40": [8.56, 4.01, 7.96], "O41": [12.62, 10.05, 8.58], "O42": [7.14, 1.39, 11.82], "O43": [10.91, 3.61, 5.91], "O44": [2.01, 7.26, 0.27], "O45": [4.13, 2.13, 1.07], "O46": [5.83, 4.9, 9.09], "O47": [11.71, 11.99, 1.97], "O48": [2.35, 9.48, 2.19], "O49": [8.15, 4.3, 5.12], "O50": [5.01, 11.99, 11.35], "O51": [-0.39, 7.15, 4.54], "O52": [7.17, 3.37, 2.74], "O53": [10.77, 10.81, 6.53], "O54": [2.12, 0.3, 1.94], "O55": [8.61, 5.14, 1.19], "O56": [8.76, 0.69, 4.69], "O57": [9.37, 1.28, 7.24], "O58": [3.56, 5.47, 10.35], "O59": [3.63, 4.52, 7.63], "O60": [12.64, 12.24, 10.32], "O61": [10.8, 1.99, 11.67], "O62": [3.57, 7.28, 7.94], "O63": [3.97, 2.9, 10.03], "O64": [6.37, 3.26, 7.07], "O65": [7.06, 0.58, 7.3], "O66": [2.55, 4.09, 1.18], "O67": [3.44, 6.8, 5.23], "O68": [3.22, 9.37, 9.68], "O69": [2.2, 11.53, 6.79], "O70": [5.84, 5.68, 6.0], "O71": [1.29, 6.07, 6.66], "O72": [4.59, 11.41, 5.15], "O73": [4.83, 11.02, 2.43], "O74": [0.92, 5.17, 11.52], "O75": [8.89, 7.62, 2.11], "O76": [12.29, 9.37, 11.46], "O77": [0.57, 2.5, 2.91], "O78": [7.6, 6.19, 10.76], "O79": [6.26, 2.19, 9.37], "O80": [4.62, 9.24, 12.29], "O81": [9.64, 3.17, 3.31], "O82": [1.54, 4.19, 9.13], "O83": [4.03, 1.69, 7.37], "O84": [4.74, 5.02, 3.33], "O85": [11.38, 7.35, 1.97], "O86": [6.39, 1.06, 3.55], "O87": [2.25, 7.05, 3.0], "O88": [1.86, 2.34, 11.74], "O89": [3.43, 2.86, 3.23], "O90": [4.37, 5.96, 0.87], "O91": [8.67, 0.84, 1.8], "O92": [1.03, 11.16, 4.41], "O93": [6.87, 7.86, 0.9], "O94": [7.15, 10.0, 2.79], "O95": [8.67, 8.35, 4.41], "O96": [5.46, 3.9, 0.05], "O97": [7.09, 6.17, 3.48], "O98": [10.44, 7.38, 11.3], "O99": [9.7, 11.16, 11.33], "O100": [4.34, -1.3, 7.75], "O101": [11.19, 9.64, 3.36], "O102": [1.41, 8.65, 5.49], "O103": [8.65, 9.69, 7.24], "O104": [8.22, 6.78, 6.69], "W105": [7.99, 2.19, 8.16]}}, "gap_in_hse06_ev": 4.34, "gap_in_r2scan_ev": 3.25, "levels": [{"charges": "+1/0", "above_valence_edge_in_hse06_ev": 4.06, "below_conduction_edge_in_hse06_ev": 0.27, "above_valence_edge_in_r2scan_ev": 3.14}, {"charges": "0/−1", "above_valence_edge_in_hse06_ev": 3.62, "below_conduction_edge_in_hse06_ev": 0.71, "above_valence_edge_in_r2scan_ev": 2.85, "notes_on_hse06": ["Here a carrier lies mainly on the film's atoms beyond the defect's first neighbours at charge −1, in a trap that the film has anyway or that the defect made."]}, {"charges": "−1/−2", "above_valence_edge_in_hse06_ev": 3.91, "below_conduction_edge_in_hse06_ev": 0.42, "above_valence_edge_in_r2scan_ev": 3.11, "notes_on_hse06": ["Here a carrier lies mainly on the film's atoms beyond the defect's first neighbours at charge −1 and −2, in a trap that the film has anyway or that the defect made."]}, {"charges": "+1/−1", "above_valence_edge_in_hse06_ev": 3.84, "below_conduction_edge_in_hse06_ev": 0.49, "above_valence_edge_in_r2scan_ev": 2.99, "notes_on_hse06": ["Here a carrier lies mainly on the film's atoms beyond the defect's first neighbours at charge −1, in a trap that the film has anyway or that the defect made."]}], "vertical_levels": [{"from_charge": "0", "to_charge": "+1", "above_valence_edge_in_hse06_ev": 3.3, "below_conduction_edge_in_hse06_ev": 1.04}], "states_in_hse06": [{"charge": "+1", "unpaired_electrons": 0, "lowest_of_the_charges_tried_at_fermi_levels": "below 3.84 eV", "formation_energy_in_r2scan_ev": -0.5, "correction_included_in_hse06_ev": 0.04, "bonds_of_the_added_W": "O at 1.78, O at 1.78, O at 1.84, O at 2.02, O at 2.06, O at 2.11 Å", "unpaired_electrons_tried_in_either_method": [0], "starts": {"HSE06": 2, "r²SCAN": 7}, "largest_force_ev_per_angstrom": 0.017, "relaxed_positions_of_atoms_that_moved_over_0.15_angstrom": {"O34": [8.8, 1.73, 9.65], "O40": [8.45, 3.98, 8.12], "O41": [12.75, 10.13, 8.56], "O49": [8.22, 4.42, 5.25], "O52": [7.23, 3.35, 2.92], "O53": [10.74, 11.05, 6.71], "O57": [9.17, 1.6, 6.99], "O65": [7.16, 0.48, 7.49], "O69": [2.15, 11.63, 6.63], "O92": [0.89, 11.13, 4.36], "O100": [4.14, -1.32, 7.7], "O104": [8.13, 6.79, 6.82]}}, {"charge": "0", "unpaired_electrons": 1, "carriers": "on or beside the defect", "formation_energy_in_r2scan_ev": 2.63, "bonds_of_the_added_W": "O at 1.83, O at 1.85, O at 1.89, O at 1.98, O at 2.05, O at 2.12 Å", "atoms_with_most_spin": [{"atom": "W105", "spin": 0.45}, {"atom": "Nb15", "spin": 0.16, "from_the_added_atom_angstrom": 3.0, "bonds": "O at 1.89, O at 1.94, O at 1.98, O at 1.98, O at 2.07, O at 2.14 Å"}, {"atom": "Nb11", "spin": 0.1, "from_the_added_atom_angstrom": 3.7, "bonds": "O at 1.69, O at 1.91, O at 1.98, O at 2.02, O at 2.06 Å"}], "other_minima": [{"uncorrected_energy_over_this_in_hse06_ev": -0.19, "unpaired_electrons": 1, "carriers": "some trapped elsewhere in the film"}, {"uncorrected_energy_over_this_in_hse06_ev": -0.08, "unpaired_electrons": 1, "carriers": "some trapped elsewhere in the film"}], "unpaired_electrons_tried_in_either_method": [1], "starts": {"HSE06": 3, "r²SCAN": 9}, "largest_force_ev_per_angstrom": 0.046, "relaxed_positions_of_atoms_that_moved_over_0.15_angstrom": {"O34": [8.75, 1.77, 9.68], "O40": [8.44, 3.94, 8.04], "O41": [12.76, 10.12, 8.57], "O57": [9.24, 1.41, 7.11], "O69": [2.17, 11.62, 6.64], "O100": [4.18, -1.33, 7.69]}}, {"charge": "−1", "unpaired_electrons": 0, "carriers": "some trapped elsewhere in the film", "lowest_of_the_charges_tried_at_fermi_levels": "above 3.84 eV and below 3.91 eV", "formation_energy_in_r2scan_ev": 5.48, "correction_included_in_hse06_ev": 0.01, "bonds_of_the_added_W": "O at 1.79, O at 1.79, O at 1.86, O at 1.98, O at 2.03, O at 2.13 Å", "trapped_pairs": [{"what": "a pair of electrons", "mainly_on": [{"atom": "Nb14", "share": 0.32, "from_the_added_atom_angstrom": 5.7, "bonds": "O at 1.92, O at 1.98, O at 2.07, O at 2.07, O at 2.09, O at 2.20 Å"}, {"atom": "Nb18", "share": 0.28, "from_the_added_atom_angstrom": 4.9, "bonds": "O at 1.78, O at 2.01, O at 2.04, O at 2.05, O at 2.11, O at 2.72 Å"}]}], "other_minima": [{"uncorrected_energy_over_this_in_hse06_ev": 0.34, "unpaired_electrons": 2}, {"uncorrected_energy_over_this_in_hse06_ev": 0.4, "unpaired_electrons": 2}, {"uncorrected_energy_over_this_in_hse06_ev": 0.4, "unpaired_electrons": 0}], "unpaired_electrons_tried_in_either_method": [0, 2], "starts": {"HSE06": 6, "r²SCAN": 15}, "largest_force_ev_per_angstrom": 0.02, "relaxed_positions_of_atoms_that_moved_over_0.15_angstrom": {"Nb5": [4.75, 3.99, 1.87], "Nb7": [2.31, 2.35, 2.05], "Nb15": [8.8, 11.62, 6.42], "Nb18": [7.96, 2.13, 3.27], "Nb19": [3.44, 7.38, 1.51], "Nb23": [0.63, 10.62, 2.76], "Nb29": [3.53, 10.77, 1.11], "O40": [8.41, 4.0, 8.02], "O42": [7.13, 1.27, 11.62], "O43": [10.93, 3.8, 5.88], "O45": [4.38, 2.06, 1.14], "O47": [11.64, 12.12, 1.93], "O48": [2.1, 9.71, 2.23], "O49": [7.95, 4.16, 5.07], "O50": [4.9, 11.96, 11.45], "O52": [6.57, 3.54, 2.54], "O53": [10.68, 11.06, 6.62], "O54": [2.13, 0.46, 1.88], "O56": [8.58, 0.84, 4.68], "O57": [9.23, 1.61, 7.06], "O61": [10.81, 2.13, 11.56], "O65": [7.16, 0.54, 7.43], "O66": [2.81, 3.96, 1.04], "O67": [3.44, 6.98, 5.23], "O77": [0.71, 2.74, 2.86], "O80": [4.45, 9.21, 12.42], "O84": [4.57, 5.18, 3.36], "O89": [3.59, 2.9, 3.22], "O90": [4.53, 5.89, 0.89], "O91": [8.48, 1.42, 1.73], "O92": [0.86, 11.26, 4.43], "O99": [9.84, 11.31, 11.6], "O101": [11.01, 9.71, 3.35], "O102": [1.32, 8.78, 5.56]}}, {"charge": "−2", "unpaired_electrons": 1, "carriers": "some trapped elsewhere in the film", "lowest_of_the_charges_tried_at_fermi_levels": "above 3.91 eV", "formation_energy_in_r2scan_ev": 8.59, "correction_included_in_hse06_ev": 0.0, "bonds_of_the_added_W": "O at 1.79, O at 1.79, O at 1.85, O at 1.98, O at 2.03, O at 2.10 Å", "atoms_with_most_spin": [{"atom": "Nb14", "spin": 0.36, "from_the_added_atom_angstrom": 5.5, "bonds": "O at 1.96, O at 2.02, O at 2.05, O at 2.08, O at 2.15, O at 2.17 Å"}, {"atom": "Nb5", "spin": 0.16, "from_the_added_atom_angstrom": 6.4, "bonds": "O at 1.95, O at 1.95, O at 2.06, O at 2.09, O at 2.14, O at 2.15, O at 2.16 Å"}], "trapped_pairs": [{"what": "a pair of electrons", "mainly_on": [{"atom": "Nb18", "share": 0.32, "from_the_added_atom_angstrom": 4.9, "bonds": "O at 1.78, O at 2.02, O at 2.04, O at 2.04, O at 2.13 Å"}, {"atom": "Nb14", "share": 0.3, "from_the_added_atom_angstrom": 5.5, "bonds": "O at 1.96, O at 2.02, O at 2.05, O at 2.08, O at 2.15, O at 2.17 Å"}]}], "other_minima": [{"uncorrected_energy_over_this_in_hse06_ev": 0.21, "unpaired_electrons": 1}, {"uncorrected_energy_over_this_in_hse06_ev": 0.48, "unpaired_electrons": 3}, {"uncorrected_energy_over_this_in_hse06_ev": 0.73, "unpaired_electrons": 3}], "unpaired_electrons_tried_in_either_method": [1, 3], "starts": {"HSE06": 4, "r²SCAN": 16}, "largest_force_ev_per_angstrom": 0.022, "relaxed_positions_of_atoms_that_moved_over_0.15_angstrom": {"Nb4": [5.36, 5.47, -1.16], "Nb5": [4.8, 3.96, 1.84], "Nb6": [7.4, 5.02, 6.76], "Nb7": [2.31, 2.37, 2.05], "Nb9": [8.39, 6.63, 0.36], "Nb14": [8.3, 4.67, 3.2], "Nb15": [8.8, 11.61, 6.4], "Nb18": [7.96, 2.07, 3.23], "Nb19": [3.46, 7.34, 1.5], "Nb23": [0.54, 10.61, 2.76], "Nb29": [3.5, 10.77, 1.13], "O34": [8.83, 1.7, 9.61], "O40": [8.42, 3.98, 8.11], "O42": [7.13, 1.22, 11.58], "O43": [11.03, 3.8, 5.93], "O45": [4.41, 2.06, 1.15], "O46": [5.92, 4.91, 8.92], "O47": [11.63, 12.12, 1.91], "O48": [2.04, 9.74, 2.22], "O49": [8.07, 4.38, 5.24], "O50": [4.87, 11.97, 11.46], "O52": [6.55, 3.53, 2.57], "O53": [10.69, 11.07, 6.67], "O54": [2.14, 0.49, 1.85], "O56": [8.6, 0.76, 4.62], "O57": [9.2, 1.64, 6.98], "O61": [10.8, 2.1, 11.5], "O65": [7.16, 0.51, 7.42], "O66": [2.8, 3.94, 1.01], "O67": [3.44, 6.98, 5.22], "O69": [2.16, 11.64, 6.68], "O73": [4.72, 10.9, 2.5], "O77": [0.69, 2.75, 2.84], "O80": [4.41, 9.19, 12.44], "O81": [9.65, 3.16, 3.52], "O84": [4.55, 5.18, 3.34], "O86": [6.25, 0.98, 3.5], "O90": [4.56, 5.86, 0.86], "O91": [8.49, 1.43, 1.66], "O92": [0.8, 11.28, 4.42], "O96": [5.48, 3.82, -0.12], "O98": [10.47, 7.23, 11.36], "O99": [9.85, 11.26, 11.61], "O100": [4.18, -1.32, 7.77], "O101": [10.95, 9.69, 3.36], "O102": [1.34, 8.82, 5.53], "O103": [8.71, 9.68, 7.1], "O104": [8.1, 6.78, 6.81]}}], "notes_on_the_results": {"warnings": ["A later check found that this learned potential's quench tends to leave Nb₂O₅ too open. We haven't tested how that affects the defects."]}}